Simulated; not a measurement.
{"formula": "Na2Y2ZrSe6", "space_group": "C2/m", "property": "Bader charges", "method": {"name": "r²SCAN+rVV10, with Bader's analysis of the density", "program": "our DFT code", "known_error": "In our tests on over 100 crystals, our DFT code's and VASP's mean charges of an element differed by 0.01 e in the median, and by about 0.3 e at most, in perchlorates, where our DFT code's match a calculation with all the electrons."}, "notes": ["A Bader charge is not an oxidation state: in a salt it's usually smaller, and in an alloy it also counts how the atoms share the space.", "Our own script averages the atoms' charges, and gives any maximum of the density on a bond between two like atoms of a non-metal or metalloid to those atoms.", "The remaining notes are on the crystal's structure and ground state.", "The gap in r²SCAN+rVV10 is typically 20 to 30% too narrow, by our tests."], "values": {"mean_charges_e": {"Na": 0.86, "Y": 1.95, "Zr": 2.1, "Se": -1.29}, "mean_basin_volumes_Å3": {"Na": 9.5, "Y": 14.9, "Zr": 13.5, "Se": 37.5}}, "structure": {"cell": {"a": 6.994, "b": 12.012, "c": 7.269, "beta": 108.92}, "sites": [["Na", "4g", 0, 0.1704, 0], ["Y", "4h", 0, 0.3336, 0.5], ["Zr", "2c", 0, 0, 0.5], ["Se", "4i", 0.2401, 0, 0.2726], ["Se", "8j", 0.2372, 0.1591, 0.729]], "relaxed_in": "r²SCAN+rVV10", "starting_structure": "a calculated one from the Alexandria database"}, "ground_state": {"method": "r²SCAN+rVV10", "program": "our DFT code", "energy_above_hull_meV_per_atom": 24, "magnetic_order": "none"}, "run_times": {"this_property": ["Our DFT code, r²SCAN+rVV10 single point with Bader charges (11 atoms, 135 k-points): 8 s on 16 vCPUs (AMD EPYC)."]}}